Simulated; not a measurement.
{"formula": "CaRhAl11", "space_group": "C2/m", "property": "Bader charges", "method": {"name": "r²SCAN, with Bader's analysis of the density", "program": "our DFT code", "known_error": "In our tests on over 100 crystals, our DFT code's and VASP's mean charges of an element differed by 0.01 e in the median, and by about 0.3 e at most, in perchlorates, where our DFT code's match a calculation with all the electrons."}, "notes": ["Sites are numbered by element in the order of the structure's list, and are given only where an element's atoms differ by 0.05 e or more.", "A Bader charge is not an oxidation state: in a salt it's usually smaller, and in an alloy it also counts how the atoms share the space.", "Our own script averages the atoms' charges, and gives any maximum of the density on a bond between two like atoms of a non-metal or metalloid to those atoms.", "Electrons between the atoms, as in an electride, count as an atom's unless the density has a maximum there."], "structure": {"cell": {"a": 5.189, "b": 12.719, "c": 7.109, "beta": 110.53}, "sites": [["Ca", "2a", 0, 0, 0], ["Rh", "2d", 0, 0.5, 0.5], ["Al", "2c", 0, 0, 0.5], ["Al", "4e", 0.25, 0.25, 0], ["Al", "8j", 0.1077, 0.3907, 0.227], ["Al", "8j", 0.1808, 0.1748, 0.3582]], "relaxed_in": "r²SCAN", "starting_structure": "a calculated one from the Alexandria database"}, "values": {"mean_charges_e": {"Ca": 1.33, "Rh": -3.79, "Al": 0.22}, "charges_of_unlike_sites_e": {"Al1": 0.68, "Al2": -0.17, "Al3": 0.16, "Al4": 0.37}, "mean_basin_volumes_Å3": {"Ca": 13.9, "Rh": 32.2, "Al": 15.8}}, "ground_state": {"method": "r²SCAN", "program": "our DFT code", "energy_above_hull_meV_per_atom": 54, "magnetic_order": "none"}, "run_times": {"this_property": ["Our DFT code, r²SCAN single point with Bader charges (13 atoms, 450 k-points): 26 s on 16 vCPUs (AMD EPYC)."]}}